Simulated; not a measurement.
{"series": "Monolayers with In on the site of a cation beside a vacancy on the site of an anion across the layer", "what_changes": "the host", "about": "These values are gathered from the members' own records, and the series may have further members that aren't given here. A pair of members is compared in the methods that have both. The methods disagree on it if two put it in opposite orders, each by more than any stated margin, and it's otherwise too close to tell if one is within that margin. Signs are counted likewise. A percentage is null where the mean size is within the margin. Agreement between methods doesn't show that they're right.", "quantities": [{"quantity": "the neutral defect's formation energy, with every element from its own phase, in eV", "methods_and_checks": ["Plane-wave DFT, of single defects or pairs in free-standing monolayers, in cells of 72 to 252 sites at Γ, with no spin–orbit coupling. Each charge's lowest shape and spin was searched for, and charged cells are corrected to a lone defect. HSE06, r²SCAN+rVV10 and rev-vdW-DF2 are relaxed on their own lattices. The screened hybrid, whose exact exchange follows the sheet's screening, is a single point on HSE06's structure. X_Y is X on a site of Y, v a vacancy, ad an adatom and i an interstitial. The levels missed their lab check, by about 15% of the gap against 12 that were measured on substrates, and ordered those no better than chance. HSE06's type of doping was right in 24 of 26 cases. No formation energy was checked against a measurement."], "members": [{"member": "In_Sn–v_S(across) in SnS", "note": "At the charge 0, r²SCAN+rVV10 has another shape or spin than HSE06, and rev-vdW-DF2 starts from that.", "HSE06": 2.25, "r²SCAN+rVV10": 2.33, "rev-vdW-DF2": 2.2}, {"member": "In_Sn–v_Se(across) in SnSe", "note": "In rev-vdW-DF2 a carrier spreads over the cell, unlike in HSE06. At the charge 0, r²SCAN+rVV10 has another shape or spin than HSE06, and rev-vdW-DF2 starts from that.", "HSE06": 2.11, "r²SCAN+rVV10": 2.05, "rev-vdW-DF2": 1.9}], "agreement": {"margin": 0.1, "all methods": {"on_each_member's_sign": {"agree": 2, "disagree": 0}, "on_each_pair's_order": {"agree": 1, "disagree": 0}}, "r²SCAN+rVV10 against HSE06": {"on_each_member's_sign": {"agree": 2, "disagree": 0}, "on_each_pair's_order": {"agree": 1, "disagree": 0}, "mean_difference": 0.01, "mean_absolute_difference_as_percent_of_the_mean_size": 3.2, "mean_absolute_difference_in_changes_between_members_as_percent_of_their_mean_size": 100.0}, "rev-vdW-DF2 against HSE06": {"on_each_member's_sign": {"agree": 2, "disagree": 0}, "on_each_pair's_order": {"agree": 1, "disagree": 0}, "mean_difference": -0.13, "mean_absolute_difference_as_percent_of_the_mean_size": 6.0, "mean_absolute_difference_in_changes_between_members_as_percent_of_their_mean_size": 114.3}}}, {"quantity": "the (+1/0) level, in eV above the middle of each method's own gap", "methods_and_checks": ["Plane-wave DFT, of single defects or pairs in free-standing monolayers, in cells of 72 to 252 sites at Γ, with no spin–orbit coupling. Each charge's lowest shape and spin was searched for, and charged cells are corrected to a lone defect. HSE06, r²SCAN+rVV10 and rev-vdW-DF2 are relaxed on their own lattices. The screened hybrid, whose exact exchange follows the sheet's screening, is a single point on HSE06's structure. X_Y is X on a site of Y, v a vacancy, ad an adatom and i an interstitial. The levels missed their lab check, by about 15% of the gap against 12 that were measured on substrates, and ordered those no better than chance. HSE06's type of doping was right in 24 of 26 cases. No formation energy was checked against a measurement."], "members": [{"member": "In_Sn–v_S(across) in SnS", "note": "HSE06's gap is 2.23 eV. At the charge 0, r²SCAN+rVV10 has another shape or spin than HSE06, and rev-vdW-DF2 starts from that.", "HSE06": 0.39, "screened hybrid": 0.33, "r²SCAN+rVV10": 0.31, "rev-vdW-DF2": 0.34}, {"member": "In_Sn–v_Se(across) in SnSe", "note": "HSE06's gap is 1.60 eV. In rev-vdW-DF2 a carrier spreads over the cell, unlike in HSE06. At the charge 0, r²SCAN+rVV10 has another shape or spin than HSE06, and rev-vdW-DF2 starts from that. In HSE06 the charge 0 is never the lowest (negative U).", "HSE06": 0.35, "screened hybrid": 0.24, "r²SCAN+rVV10": 0.22, "rev-vdW-DF2": 0.28}], "agreement": {"margin": 0.1, "all methods": {"on_each_member's_sign": {"agree": 2, "disagree": 0}, "on_each_pair's_order": {"agree": 0, "disagree": 0, "too_close_to_tell": 1}}, "screened hybrid against HSE06": {"on_each_member's_sign": {"agree": 2, "disagree": 0}, "on_each_pair's_order": {"agree": 0, "disagree": 0, "too_close_to_tell": 1}, "mean_difference": -0.085, "mean_absolute_difference_as_percent_of_the_mean_size": 23.0, "mean_absolute_difference_in_changes_between_members_as_percent_of_their_mean_size": null}, "r²SCAN+rVV10 against HSE06": {"on_each_member's_sign": {"agree": 2, "disagree": 0}, "on_each_pair's_order": {"agree": 0, "disagree": 0, "too_close_to_tell": 1}, "mean_difference": -0.105, "mean_absolute_difference_as_percent_of_the_mean_size": 28.4, "mean_absolute_difference_in_changes_between_members_as_percent_of_their_mean_size": null}, "rev-vdW-DF2 against HSE06": {"on_each_member's_sign": {"agree": 2, "disagree": 0}, "on_each_pair's_order": {"agree": 0, "disagree": 0, "too_close_to_tell": 1}, "mean_difference": -0.06, "mean_absolute_difference_as_percent_of_the_mean_size": 16.2, "mean_absolute_difference_in_changes_between_members_as_percent_of_their_mean_size": null}}}, {"quantity": "the (0/-1) level, in eV above the middle of each method's own gap", "methods_and_checks": ["Plane-wave DFT, of single defects or pairs in free-standing monolayers, in cells of 72 to 252 sites at Γ, with no spin–orbit coupling. Each charge's lowest shape and spin was searched for, and charged cells are corrected to a lone defect. HSE06, r²SCAN+rVV10 and rev-vdW-DF2 are relaxed on their own lattices. The screened hybrid, whose exact exchange follows the sheet's screening, is a single point on HSE06's structure. X_Y is X on a site of Y, v a vacancy, ad an adatom and i an interstitial. The levels missed their lab check, by about 15% of the gap against 12 that were measured on substrates, and ordered those no better than chance. HSE06's type of doping was right in 24 of 26 cases. No formation energy was checked against a measurement."], "members": [{"member": "In_Sn–v_S(across) in SnS", "note": "HSE06's gap is 2.23 eV. At the charge 0, r²SCAN+rVV10 has another shape or spin than HSE06, and rev-vdW-DF2 starts from that.", "HSE06": 0.46, "screened hybrid": 0.46, "r²SCAN+rVV10": 0.36, "rev-vdW-DF2": 0.32}, {"member": "In_Sn–v_Se(across) in SnSe", "note": "HSE06's gap is 1.60 eV. In rev-vdW-DF2 a carrier spreads over the cell, unlike in HSE06. At the charge 0, r²SCAN+rVV10 has another shape or spin than HSE06, and rev-vdW-DF2 starts from that. At the charge -1 the same atoms were 0.2 eV lower as another defect, in r²SCAN+rVV10's rough search, which isn't counted. In HSE06 the charge 0 is never the lowest (negative U).", "HSE06": 0.27, "screened hybrid": 0.22, "r²SCAN+rVV10": 0.35, "rev-vdW-DF2": 0.29}], "agreement": {"margin": 0.1, "all methods": {"on_each_member's_sign": {"agree": 2, "disagree": 0}, "on_each_pair's_order": {"agree": 0, "disagree": 0, "too_close_to_tell": 1}}, "screened hybrid against HSE06": {"on_each_member's_sign": {"agree": 2, "disagree": 0}, "on_each_pair's_order": {"agree": 1, "disagree": 0}, "mean_difference": -0.025, "mean_absolute_difference_as_percent_of_the_mean_size": 6.8, "mean_absolute_difference_in_changes_between_members_as_percent_of_their_mean_size": 26.3}, "r²SCAN+rVV10 against HSE06": {"on_each_member's_sign": {"agree": 2, "disagree": 0}, "on_each_pair's_order": {"agree": 0, "disagree": 0, "too_close_to_tell": 1}, "mean_difference": -0.01, "mean_absolute_difference_as_percent_of_the_mean_size": 24.7, "mean_absolute_difference_in_changes_between_members_as_percent_of_their_mean_size": 94.7}, "rev-vdW-DF2 against HSE06": {"on_each_member's_sign": {"agree": 2, "disagree": 0}, "on_each_pair's_order": {"agree": 0, "disagree": 0, "too_close_to_tell": 1}, "mean_difference": -0.06, "mean_absolute_difference_as_percent_of_the_mean_size": 21.9, "mean_absolute_difference_in_changes_between_members_as_percent_of_their_mean_size": 84.2}}}]}